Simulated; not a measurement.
{"formula": "LiVIrGa", "space_group": "F-43m", "property": "Mössbauer parameters", "of": {"nucleus": "193Ir"}, "method": {"name": "r²SCAN", "program": "dft", "known_error": "In our tests its isomer shifts missed 7 measured ones by 0.12 mm/s on average, of a range of 2.5, but none was in an alloy."}, "notes": ["The parameters are for atoms at rest. They are calculated with harder PAW data than usual. Velocities are for the γ ray of 73 keV.", "The isomer shift is against Ir metal, from the density at the nucleus by a straight line that is fitted to the measured shifts of 7 sites. So few sites make the known error itself unsure, and five of them are complex ions, which we calculated in salts of our own choice.", "The values leave out spin–orbit coupling.", "The remaining notes are on the crystal's structure and ground state.", "In an intermetallic compound, boride, carbide or silicide of a transition metal, the gap in r²SCAN can be too wide as well as too narrow."], "values": {"sites": {"Ir": {"isomer_shift_mm_per_s": 1.23, "quadrupole_splitting_mm_per_s": 0}}}, "structure": {"cell": {"a": 5.944}, "sites": [["Li", "4a", 0, 0, 0], ["V", "4c", 0.25, 0.25, 0.25], ["Ir", "4b", 0.5, 0.5, 0.5], ["Ga", "4d", 0.75, 0.75, 0.75]], "relaxed_in": "r²SCAN", "starting_structure": "a calculated one from the Open Quantum Materials Database"}, "ground_state": {"method": "r²SCAN", "program": "dft", "energy_above_hull_meV_per_atom": 0, "magnetic_order": "none"}, "notes_on_the_results": {"notes": ["By Löwdin's projections, Ir's d orbitals hold 8.01 electrons. These counts move charge from anions to cations, so they compare only between sites with like neighbours, and to about 0.03 electron."]}, "run_times": {"this_property": ["r²SCAN single point with electric field gradients (4 atoms, 9×9×9 k-mesh, 800 eV cutoff): 17 s on 4 vCPUs (Intel Xeon).", "r²SCAN single point (4 atoms, 9×9×9 k-mesh): 6 s on 4 vCPUs (Intel Xeon).", "Together these used 92 vCPU-seconds."]}}